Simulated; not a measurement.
{"material": "amorphous Ti₆₂Hf₂₄Lu₁₄ oxide", "nominal_atomic_percent": {"Hf": 8.19, "Lu": 4.78, "O": 65.87, "Ti": 21.16}, "how_its_cells_were_made": "The learned potential PET-MAD-S 1.6 cooled 6 melts of about 99 atoms (starting temperature 3000 to 4200 K) at 67 to 93 K/ps, with its pressure corrected to DFT's, to 45% of their starting temperature, and then to 300 K in a few ps. VASP, in r²SCAN+rVV10 without spin, then relaxed each glass's atoms and volume at 0 K. Springs kept the hot anions from pairing. So fast a quench leaves more disorder than a real glass has, and the composition may really crystallise or unmix.", "cell": "Number 3 of 6. One cell's values scatter about the glass's.", "atoms_in_the_cell": {"Hf": 8, "Lu": 4, "O": 64, "Ti": 21}, "structure": {"method": "A learned potential's quench, last relaxed in r²SCAN+rVV10 by our DFT code.", "cubic_cell_side_angstrom": 10.509, "positions_angstrom": {"Hf": [[4.64, 2.52, 5.58], [9.34, 0.35, 2.66], [1.51, 5.69, 2.45], [4.54, 7.84, 3.22], [0.74, 6.48, 9.29], [1.15, 9.08, 1.22], [1.65, 7.35, 5.64], [0.13, 1.68, 7.42]], "Lu": [[5.11, 4.02, 9.06], [8.47, 2.34, 5.2], [9.0, 9.72, 9.49], [8.98, 9.49, 6.16]], "O": [[4.74, 2.06, 7.79], [3.5, 1.16, 1.85], [10.42, 10.08, 7.82], [3.57, 9.73, 7.99], [2.4, 5.39, 5.91], [4.05, 5.82, 9.23], [6.04, 7.76, 8.29], [5.47, 9.52, 2.05], [2.16, 7.18, 0.24], [5.19, 9.37, 4.48], [8.34, 6.96, 5.01], [7.75, 5.56, 7.34], [7.14, 2.89, 8.81], [7.01, 10.49, 9.07], [8.77, 6.01, 2.62], [5.55, 1.68, 3.84], [1.91, 2.16, 3.95], [0.46, 7.42, 2.11], [9.34, 5.87, 9.38], [0.24, 4.16, 2.73], [7.45, 0.17, 1.9], [8.96, 2.26, 3.12], [3.83, 7.6, 6.0], [2.85, 6.75, 3.73], [5.74, 10.22, 6.96], [7.95, 0.15, 4.49], [10.18, 2.87, 9.04], [3.06, 8.88, 2.1], [1.73, 0.9, 8.4], [0.06, 6.13, 6.8], [0.87, 10.34, 3.0], [8.6, 8.22, 7.87], [3.01, 2.9, 9.66], [4.81, 4.42, 6.78], [2.23, 9.35, 5.4], [9.97, 10.34, 0.83], [0.48, 6.11, 4.26], [1.53, 4.77, 8.49], [10.49, 0.85, 5.43], [2.36, 9.98, 10.35], [8.55, 1.11, 7.16], [8.24, 4.44, 4.61], [8.83, 8.8, 2.74], [1.75, 2.72, 6.68], [5.16, 3.57, 0.7], [3.5, 0.83, 5.52], [0.31, 8.49, 9.82], [8.67, 3.74, 0.75], [6.57, 7.43, 2.6], [4.73, 0.56, 9.98], [6.85, 5.34, 9.73], [4.71, 8.58, 10.31], [6.66, 4.5, 2.72], [10.44, 8.46, 5.04], [4.51, 6.24, 1.69], [1.01, 2.25, 0.92], [7.81, 8.15, 10.47], [9.86, 3.61, 6.42], [5.54, 6.42, 4.5], [2.9, 4.15, 2.11], [4.34, 4.08, 4.31], [6.56, 2.33, 6.1], [0.92, 5.03, 0.38], [1.67, 7.79, 7.78]], "Ti": [[5.47, 9.44, 8.72], [8.98, 5.47, 6.09], [7.32, 8.74, 1.6], [8.31, 4.25, 9.6], [1.15, 4.4, 6.77], [4.02, 10.15, 0.98], [6.28, 0.16, 3.55], [2.25, 2.43, 2.21], [1.61, 0.49, 4.63], [4.07, 9.51, 6.08], [6.78, 1.41, 7.77], [3.95, 6.92, 0.03], [4.89, 4.4, 2.15], [3.47, 1.32, 8.88], [1.61, 9.45, 8.61], [1.17, 3.43, 10.04], [7.59, 6.94, 8.72], [4.24, 5.54, 5.54], [8.99, 4.07, 2.51], [9.75, 7.36, 3.65], [7.18, 5.94, 3.73]]}}, "density": {"method": "The volume that VASP's r²SCAN+rVV10 gave after the learned potential's quench.", "known_error": "It was 4% from the measured density (root mean square) in 45 oxide glasses and dense films.", "g_per_cm3": 5.95}, "thermal_conductivity": {"method": "Calculated by the harmonic theory of Allen and Feldman, in r²SCAN+rVV10 without spin, by our plane-wave PAW DFT code. That relaxed the cell's atoms again at its volume, to 0.003 eV/Å, and found its force constants by perturbation theory, at 500 eV and Γ. They were interpolated to 4×4×4 wavevectors, with the long-ranged forces of the Born charges. A mode's diffusivity sums its couplings to the others by the heat flux, and we gave that sum's delta function a Gaussian's standard deviation of 1.2 meV, which is four spacings of the lower half of the modes. The modes have Bose–Einstein statistics, and the structure is frozen at every temperature. Anharmonicity, the long free paths of sound waves, any electrons' heat and a film's interfaces are left out.", "known_error": "It usually reads low, and it failed its check on films. For about 55 bulk oxide glasses at room temperature, it gave a median 0.8 of the measured value, and 0.65 to 1.1 for eight in ten. About a quarter of those were measured as diffusivities, which we multiplied by our own heat capacities. For 19 oxide and nitride films the median was 0.8 too, but that range was 0.5 to 1.6, and it predicted the changes between one laboratory's films no better than assuming none. In–Zn and In–Ga–Zn oxides read 0.45 to 0.75, and no oxide of Hf or Zr could be checked. Other temperatures are nearly unchecked, and the cold values can be much lower still, as Si₃N₄'s was at 100 K.", "at_300_k_w_per_m_k": 0.906, "along_x_y_and_z_at_300_k_w_per_m_k": [0.933, 0.889, 0.898], "by_temperature_w_per_m_k": {"100 K": 0.407, "150 K": 0.588, "200 K": 0.727, "250 K": 0.831, "300 K": 0.906, "400 K": 1.0, "500 K": 1.06, "600 K": 1.09}}, "dielectric_response": {"method": "Perturbation theory in r²SCAN+rVV10 by our DFT code, on a shifted 2×2×2 mesh, with the ions' part from the harmonic modes at Γ. One soft mode can dominate that part in a cell.", "known_error": "These weren't themselves checked against measurements. In 356 oxide cells both constants were a median 2% above those of a method in VASP, whose static constant erred by about 25% against measured oxides. That one was 1.6 to 1.8 times too high for five of nine films with much La or Zr, and only 0.4 to 0.6 of the four highest measured constants, those of Nb₂O₅, SrTa₂O₆, LaLuO₃ and a bismuth borate.", "electronic_dielectric_constant": 4.89, "static_dielectric_constant": 22.0, "mean_born_charges_e": {"Hf": 5.25, "Lu": 4.07, "O": -2.53, "Ti": 4.94}}, "run_times": ["r²SCAN+rVV10 relaxation, perturbation theory with a field and Allen–Feldman sums in our DFT code (97 atoms): 564 s on 16 vCPUs (AMD EPYC)."]}